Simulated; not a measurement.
{"formula": "PdAg2Zn9", "space_group": "P-1", "property": "relaxed structure and formation energy", "method": {"name": "r²SCAN", "program": "dft", "known_error": "On alloys and other crystals with few anions or none in our tests, it missed measured formation enthalpies by 0.05 eV per atom and volumes by 1.5% on average. Its competing phases and elements may have used any of our builds. Put on one zero, their energies agreed within 0.13 meV per atom in nine of ten, but about one magnetic run in fifty ended in another state."}, "notes": ["A learned potential took the relaxation's first steps, and DFT finished it. No distortion of lower symmetry was looked for, except any that an order of spins or orbitals brings, so the crystal may be unstable against one.", "The hull is built from a list of measured and predicted phases of these elements, in the same method. Most of those were relaxed by a learned potential and then loosely by DFT, which in a few left the potential's cell as it was.", "In our tests the cohesive energies of 22 transition metals missed by 0.4 eV per atom on average, and a compound carries its elements' errors in proportion.", "The states at the Fermi level are averaged over about 0.1 eV.", "A label such as Zn1 counts that element's sites, in the structure's order.", "The formation energy is relative to fcc Pd (ferromagnetic in r²SCAN, unlike the real metal; the moments lower that metal by about 10 meV per Pd atom), fcc Ag and hcp Zn.", "Our list of phases has no other structure of this formula, so none was compared."], "values": {"formation_energy_eV_per_atom": -0.129, "energy_above_hull_meV_per_atom": 35, "cohesive_energy_eV_per_atom": 2.05, "band_gap_eV": 0.0, "states_at_fermi_level_per_eV_per_atom": 0.22, "unenhanced_sommerfeld_coefficient_mJ_per_K2_per_mol_of_atoms": 0.52, "density_g_per_cm3": 8.68, "volume_Å3_per_atom": 14.52, "magnetic_order": "none", "dimensions_of_bonding": 3, "is_polar": false, "nearest_neighbours_Å": {"Pd–Zn": 2.64, "Zn–Zn": 2.66, "Ag–Zn": 2.7}, "neighbours": {"Pd": "10 Zn at 2.64 to 2.75 Å and 2 Ag at 2.85 Å [cuboctahedron]", "Ag": "11 Zn at 2.70 to 2.78 Å and 1 Pd at 2.85 Å [anticuboctahedron]", "Zn1": "8 Zn at 2.68 to 2.77 Å, 2 Pd at 2.75 Å and 2 Ag at 2.76 Å [cuboctahedron]", "Zn2 and Zn4": "1 Pd at 2.64 to 2.66 Å, 8 Zn at 2.66 to 2.82 Å and 3 Ag at 2.70 to 2.78 Å [anticuboctahedron]", "Zn3": "9 Zn at 2.68 to 2.82 Å and 3 Ag (1 at 2.71, 1 at 2.73 and 1 at 2.76 Å) [anticuboctahedron]", "Zn5": "9 Zn at 2.66 to 2.79 Å, 2 Pd at 2.74 and 2.75 Å and 1 Ag at 2.76 Å [cuboctahedron]"}, "shortest_distances_of_other_pairs_Å": {"Ag–Ag": 3.74}, "lowest_mixture_of_other_formulas": [{"formula": "Pd2Zn11", "space_group": "I-43m", "share_of_atoms": 0.542, "formation_energy_eV_per_atom": -0.261, "structure_is_by_analogy": true}, {"formula": "AgZn2", "space_group": "Fd-3m", "share_of_atoms": 0.35, "formation_energy_eV_per_atom": -0.048, "structure_is_by_analogy": true}, {"formula": "Ag6Zn7", "space_group": "R-3m", "share_of_atoms": 0.108, "formation_energy_eV_per_atom": -0.052, "structure_is_from": "Alexandria"}], "energy_above_that_mixture_meV_per_atom": 35}, "structure": {"cell": {"a": 4.775, "b": 5.496, "c": 6.822, "alpha": 91.34, "beta": 103.09, "gamma": 90.02}, "sites": [["Pd", "1a", 0, 0, 0], ["Ag", "2i", 0.2932, 0.7442, 0.3443], ["Zn", "1c", 0, 0.5, 0], ["Zn", "2i", 0.2165, 0.004, 0.6734], ["Zn", "2i", 0.2155, 0.5012, 0.6698], ["Zn", "2i", 0.2692, 0.2441, 0.3263], ["Zn", "2i", 0.5009, 0.7535, -0.001]], "relaxed_in": "r²SCAN", "before_relaxation": {"source": "a calculated one from the Alexandria database", "space_group": "P-1", "cell": {"a": 4.82, "b": 5.566, "c": 6.966, "alpha": 90.66, "beta": 103.07, "gamma": 90.62}, "sites": [["Pd", "1a", 0, 0, 0], ["Ag", "2i", 0.2912, 0.746, 0.3445], ["Zn", "1c", 0, 0.5, 0], ["Zn", "2i", 0.2143, 0.001, 0.6726], ["Zn", "2i", 0.2179, 0.5005, 0.6697], ["Zn", "2i", 0.2726, 0.2452, 0.324], ["Zn", "2i", 0.4989, 0.754, 0.0007]]}}, "notes_on_the_results": {"notes": ["No lower state came from starting with parallel spins."]}, "run_times": {"relaxation_and_ground_state": ["The learned potential PET-MAD, first guess at the structure, which DFT may not use (12 atoms): 11 s on 4 vCPUs (AMD EPYC).", "r²SCAN single point (12 atoms, 60 k-points, spin-polarised): 26 s on 4 vCPUs (AMD EPYC).", "r²SCAN single point, 4 runs (12 atoms): from 9 s (192 k-points, spin-polarised, light settings) to 23 s (528 k-points) on 16 vCPUs (AMD EPYC), summing to 55 s.", "r²SCAN relaxation, 2 runs (12 atoms): 21 s (240 k-points, 6 steps) and 38 s (528 k-points, 5 steps) on 16 vCPUs (AMD EPYC).", "r²SCAN single point with band energies (12 atoms, 240 k-points, bands at 665 k-points): 30 s on 16 vCPUs (AMD EPYC).", "Together these used 41 vCPU-minutes."]}}